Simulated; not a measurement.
{"formula": "Sn6SiO8", "space_group": "P6_3mc", "property": "shifts of the vibrations at Γ with pressure", "method": {"name": "harmonic modes at Γ, from force constants by perturbation theory in r²SCAN, in cells with 2% less and more volume, with the shape and atoms relaxed", "program": "The DFT code, with our own scripts for the modes and their slopes", "known_error": "In our tests on 14 insulators without moments, half of 62 measured slopes, all under 10 cm⁻¹ per GPa, were met within 0.4, and nine in ten within 1.1."}, "notes": ["A Grüneisen parameter is −d ln ν/d ln V, and a slope is that times the frequency over the bulk modulus, both at zero pressure and 0 K.", "A line whose frequency is imaginary or zero is given no shift.", "Under 50 cm⁻¹ neither a Grüneisen parameter nor a slope counts as a value, since a small error in the forces can change them much.", "In our tests, two codes' Grüneisen parameters differed by up to 0.15 for lines above 170 cm⁻¹, and mostly by up to 0.4 for those from 90 to 150, and none under 90 was compared. For a line near 90 cm⁻¹ that pressure softens fast, they were −5.9 and −4.4.", "Polar modes are taken at their transverse frequencies.", "A negative frequency is an imaginary one.", "The values leave out spin–orbit coupling.", "The remaining notes are on the crystal's structure and ground state.", "The gap in r²SCAN is typically 20 to 30% too narrow, by our tests."], "caution": "Some of these results are doubtful; see the notes after them.", "structure": {"cell": {"a": 7.321, "c": 11.847}, "sites": [["Sn", "6c", 0.1723, 0.8277, 0], ["Sn", "6c", 0.4941, 0.5059, 0.2425], ["Si", "2b", "1/3", "2/3", 0.499], ["O", "2b", "1/3", "2/3", 0.3601], ["O", "2b", "1/3", "2/3", 0.9781], ["O", "6c", 0.1933, 0.8067, 0.1744], ["O", "6c", 0.4559, 0.5441, 0.546]], "relaxed_in": "r²SCAN", "starting_structure": "a measured one from the Crystallography Open Database"}, "values": {"highest_mode_slope_cm-1_per_GPa": null, "highest_mode_gruneisen_parameter": null, "least_gruneisen_parameter_of_modes_from_50_cm-1": null, "modes": [{"frequency_cm-1": -90, "symmetry": "B2", "allowed_in": "neither Raman nor infrared", "gruneisen_parameter": null, "slope_cm-1_per_GPa": null, "kinetic_energy_and_motion": "Sn 62%, O 38%"}, {"frequency_cm-1": -89, "symmetry": "A2", "allowed_in": "neither Raman nor infrared", "gruneisen_parameter": null, "slope_cm-1_per_GPa": null, "kinetic_energy_and_motion": "Sn 65%, O 35%"}, {"frequency_cm-1": -68, "symmetry": "E1", "allowed_in": "Raman and infrared", "gruneisen_parameter": null, "slope_cm-1_per_GPa": null, "kinetic_energy_and_motion": "Sn 81%, O 19%"}, {"frequency_cm-1": -45, "symmetry": "E2", "allowed_in": "Raman", "gruneisen_parameter": null, "slope_cm-1_per_GPa": null, "kinetic_energy_and_motion": "Sn 90%"}, {"frequency_cm-1": 27, "symmetry": "B2", "allowed_in": "neither Raman nor infrared", "gruneisen_parameter": null, "slope_cm-1_per_GPa": null, "kinetic_energy_and_motion": "Sn 84%, O 16%"}, {"frequency_cm-1": 33, "symmetry": "E2", "allowed_in": "Raman", "gruneisen_parameter": null, "slope_cm-1_per_GPa": null, "kinetic_energy_and_motion": "Sn 86%"}, {"frequency_cm-1": 42, "symmetry": "A2", "allowed_in": "neither Raman nor infrared", "gruneisen_parameter": null, "slope_cm-1_per_GPa": null, "kinetic_energy_and_motion": "Sn 83%, O 17%"}, {"frequency_cm-1": 47, "symmetry": "E1", "allowed_in": "Raman and infrared", "gruneisen_parameter": null, "slope_cm-1_per_GPa": null, "kinetic_energy_and_motion": "Sn 82%, O 18%"}, {"frequency_cm-1": 70, "symmetry": "E2", "allowed_in": "Raman", "gruneisen_parameter": null, "slope_cm-1_per_GPa": null, "kinetic_energy_and_motion": "Sn 89%"}, {"frequency_cm-1": 77, "symmetry": "B1", "allowed_in": "neither Raman nor infrared", "gruneisen_parameter": null, "slope_cm-1_per_GPa": null, "kinetic_energy_and_motion": "Sn 90%"}, {"frequency_cm-1": 111, "symmetry": "E2", "allowed_in": "Raman", "gruneisen_parameter": null, "slope_cm-1_per_GPa": null, "kinetic_energy_and_motion": "Sn 91%"}, {"frequency_cm-1": 112, "symmetry": "E1", "allowed_in": "Raman and infrared", "gruneisen_parameter": null, "slope_cm-1_per_GPa": null, "kinetic_energy_and_motion": "Sn 88%"}, {"frequency_cm-1": 115, "symmetry": "E2", "allowed_in": "Raman", "gruneisen_parameter": null, "slope_cm-1_per_GPa": null, "kinetic_energy_and_motion": "Sn 92%"}, {"frequency_cm-1": 119, "symmetry": "E1", "allowed_in": "Raman and infrared", "gruneisen_parameter": null, "slope_cm-1_per_GPa": null, "kinetic_energy_and_motion": "Sn 93%"}, {"frequency_cm-1": 123, "symmetry": "A1", "allowed_in": "Raman and infrared", "gruneisen_parameter": null, "slope_cm-1_per_GPa": null, "kinetic_energy_and_motion": "Sn 94%"}, {"frequency_cm-1": 131, "symmetry": "A2", "allowed_in": "neither Raman nor infrared", "gruneisen_parameter": null, "slope_cm-1_per_GPa": null, "kinetic_energy_and_motion": "O 54%, Sn 46%"}, {"frequency_cm-1": 136, "symmetry": "B2", "allowed_in": "neither Raman nor infrared", "gruneisen_parameter": null, "slope_cm-1_per_GPa": null, "kinetic_energy_and_motion": "O 51%, Sn 49%"}, {"frequency_cm-1": 144, "symmetry": "B1", "allowed_in": "neither Raman nor infrared", "gruneisen_parameter": null, "slope_cm-1_per_GPa": null, "kinetic_energy_and_motion": "Sn 92%"}, {"frequency_cm-1": 152, "symmetry": "E2", "allowed_in": "Raman", "gruneisen_parameter": null, "slope_cm-1_per_GPa": null, "kinetic_energy_and_motion": "O 55%, Sn 31%; shifts SiO₄ groups"}, {"frequency_cm-1": 155, "symmetry": "E1", "allowed_in": "Raman and infrared", "gruneisen_parameter": null, "slope_cm-1_per_GPa": null, "kinetic_energy_and_motion": "O 67%, Sn 33%; turns SiO₄ groups"}, {"frequency_cm-1": 174, "symmetry": "E1", "allowed_in": "Raman and infrared", "gruneisen_parameter": null, "slope_cm-1_per_GPa": null, "kinetic_energy_and_motion": "O 51%, Sn 39%"}, {"frequency_cm-1": 181, "symmetry": "A1", "allowed_in": "Raman and infrared", "gruneisen_parameter": null, "slope_cm-1_per_GPa": null, "kinetic_energy_and_motion": "O 56%, Sn 28%, Si 16%; shifts SiO₄ groups"}, {"frequency_cm-1": 191, "symmetry": "E2", "allowed_in": "Raman", "gruneisen_parameter": null, "slope_cm-1_per_GPa": null, "kinetic_energy_and_motion": "Sn 76%, O 20%"}, {"frequency_cm-1": 192, "symmetry": "E1", "allowed_in": "Raman and infrared", "gruneisen_parameter": null, "slope_cm-1_per_GPa": null, "kinetic_energy_and_motion": "Sn 60%, O 29%"}, {"frequency_cm-1": 199, "symmetry": "B1", "allowed_in": "neither Raman nor infrared", "gruneisen_parameter": null, "slope_cm-1_per_GPa": null, "kinetic_energy_and_motion": "Sn 83%, O 17%"}, {"frequency_cm-1": 203, "symmetry": "A1", "allowed_in": "Raman and infrared", "gruneisen_parameter": null, "slope_cm-1_per_GPa": null, "kinetic_energy_and_motion": "Sn 58%, O 36%"}, {"frequency_cm-1": 210, "symmetry": "B1", "allowed_in": "neither Raman nor infrared", "gruneisen_parameter": null, "slope_cm-1_per_GPa": null, "kinetic_energy_and_motion": "O 66%, Si 27%; shifts SiO₄ groups"}, {"frequency_cm-1": 234, "symmetry": "E2", "allowed_in": "Raman", "gruneisen_parameter": null, "slope_cm-1_per_GPa": null, "kinetic_energy_and_motion": "O 94%; turns SiO₄ groups"}, {"frequency_cm-1": 239, "symmetry": "A1", "allowed_in": "Raman and infrared", "gruneisen_parameter": null, "slope_cm-1_per_GPa": null, "kinetic_energy_and_motion": "Sn 97%"}, {"frequency_cm-1": 239, "symmetry": "B1", "allowed_in": "neither Raman nor infrared", "gruneisen_parameter": null, "slope_cm-1_per_GPa": null, "kinetic_energy_and_motion": "Sn 95%"}, {"frequency_cm-1": 254, "symmetry": "A1", "allowed_in": "Raman and infrared", "gruneisen_parameter": null, "slope_cm-1_per_GPa": null, "kinetic_energy_and_motion": "O 66%, Sn 34%"}, {"frequency_cm-1": 263, "symmetry": "B1", "allowed_in": "neither Raman nor infrared", "gruneisen_parameter": null, "slope_cm-1_per_GPa": null, "kinetic_energy_and_motion": "O 73%, Sn 24%"}, {"frequency_cm-1": 271, "symmetry": "E2", "allowed_in": "Raman", "gruneisen_parameter": null, "slope_cm-1_per_GPa": null, "kinetic_energy_and_motion": "O 76%, Sn 24%"}, {"frequency_cm-1": 272, "symmetry": "E1", "allowed_in": "Raman and infrared", "gruneisen_parameter": null, "slope_cm-1_per_GPa": null, "kinetic_energy_and_motion": "O 74%, Sn 25%"}, {"frequency_cm-1": 347, "symmetry": "E2", "allowed_in": "Raman", "gruneisen_parameter": null, "slope_cm-1_per_GPa": null, "kinetic_energy_and_motion": "O 98%; bends SiO₄ groups"}, {"frequency_cm-1": 353, "symmetry": "A1", "allowed_in": "Raman and infrared", "gruneisen_parameter": null, "slope_cm-1_per_GPa": null, "kinetic_energy_and_motion": "O 99%"}, {"frequency_cm-1": 354, "symmetry": "B1", "allowed_in": "neither Raman nor infrared", "gruneisen_parameter": null, "slope_cm-1_per_GPa": null, "kinetic_energy_and_motion": "O 98%"}, {"frequency_cm-1": 371, "symmetry": "E1", "allowed_in": "Raman and infrared", "gruneisen_parameter": null, "slope_cm-1_per_GPa": null, "kinetic_energy_and_motion": "O 100%; bends SiO₄ groups"}, {"frequency_cm-1": 466, "symmetry": "E2", "allowed_in": "Raman", "gruneisen_parameter": null, "slope_cm-1_per_GPa": null, "kinetic_energy_and_motion": "O 74%, Si 25%; bends SiO₄ groups"}, {"frequency_cm-1": 470, "symmetry": "E1", "allowed_in": "Raman and infrared", "gruneisen_parameter": null, "slope_cm-1_per_GPa": null, "kinetic_energy_and_motion": "O 73%, Si 26%; bends SiO₄ groups"}, {"frequency_cm-1": 474, "symmetry": "A1", "allowed_in": "Raman and infrared", "gruneisen_parameter": null, "slope_cm-1_per_GPa": null, "kinetic_energy_and_motion": "O 75%, Si 24%; bends SiO₄ groups"}, {"frequency_cm-1": 482, "symmetry": "A2", "allowed_in": "neither Raman nor infrared", "gruneisen_parameter": null, "slope_cm-1_per_GPa": null, "kinetic_energy_and_motion": "O 94%; stretches Sn–O"}, {"frequency_cm-1": 486, "symmetry": "B1", "allowed_in": "neither Raman nor infrared", "gruneisen_parameter": null, "slope_cm-1_per_GPa": null, "kinetic_energy_and_motion": "O 77%, Si 23%; bends SiO₄ groups"}, {"frequency_cm-1": 487, "symmetry": "B2", "allowed_in": "neither Raman nor infrared", "gruneisen_parameter": null, "slope_cm-1_per_GPa": null, "kinetic_energy_and_motion": "O 95%; stretches Sn–O"}, {"frequency_cm-1": 498, "symmetry": "E2", "allowed_in": "Raman", "gruneisen_parameter": null, "slope_cm-1_per_GPa": null, "kinetic_energy_and_motion": "O 92%; stretches Sn–O"}, {"frequency_cm-1": 501, "symmetry": "E1", "allowed_in": "Raman and infrared", "gruneisen_parameter": null, "slope_cm-1_per_GPa": null, "kinetic_energy_and_motion": "O 94%; stretches Sn–O"}, {"frequency_cm-1": 540, "symmetry": "A1", "allowed_in": "Raman and infrared", "gruneisen_parameter": null, "slope_cm-1_per_GPa": null, "kinetic_energy_and_motion": "O 89%; stretches Sn–O"}, {"frequency_cm-1": 544, "symmetry": "E2", "allowed_in": "Raman", "gruneisen_parameter": null, "slope_cm-1_per_GPa": null, "kinetic_energy_and_motion": "O 94%; stretches Sn–O"}, {"frequency_cm-1": 544, "symmetry": "E1", "allowed_in": "Raman and infrared", "gruneisen_parameter": null, "slope_cm-1_per_GPa": null, "kinetic_energy_and_motion": "O 90%; stretches Sn–O"}, {"frequency_cm-1": 576, "symmetry": "E2", "allowed_in": "Raman", "gruneisen_parameter": null, "slope_cm-1_per_GPa": null, "kinetic_energy_and_motion": "O 92%; stretches Sn–O"}, {"frequency_cm-1": 583, "symmetry": "E1", "allowed_in": "Raman and infrared", "gruneisen_parameter": null, "slope_cm-1_per_GPa": null, "kinetic_energy_and_motion": "O 94%; stretches Sn–O"}, {"frequency_cm-1": 610, "symmetry": "B1", "allowed_in": "neither Raman nor infrared", "gruneisen_parameter": null, "slope_cm-1_per_GPa": null, "kinetic_energy_and_motion": "O 92%; stretches Sn–O"}, {"frequency_cm-1": 805, "symmetry": "A1", "allowed_in": "Raman and infrared", "gruneisen_parameter": null, "slope_cm-1_per_GPa": null, "kinetic_energy_and_motion": "O 100%; stretches Si–O symmetrically"}, {"frequency_cm-1": 807, "symmetry": "B1", "allowed_in": "neither Raman nor infrared", "gruneisen_parameter": null, "slope_cm-1_per_GPa": null, "kinetic_energy_and_motion": "O 100%; stretches Si–O symmetrically"}, {"frequency_cm-1": 835, "symmetry": "E1", "allowed_in": "Raman and infrared", "gruneisen_parameter": null, "slope_cm-1_per_GPa": null, "kinetic_energy_and_motion": "O 58%, Si 42%; stretches Si–O antisymmetrically"}, {"frequency_cm-1": 838, "symmetry": "E2", "allowed_in": "Raman", "gruneisen_parameter": null, "slope_cm-1_per_GPa": null, "kinetic_energy_and_motion": "O 57%, Si 42%; stretches Si–O antisymmetrically"}, {"frequency_cm-1": 845, "symmetry": "A1", "allowed_in": "Raman and infrared", "gruneisen_parameter": null, "slope_cm-1_per_GPa": null, "kinetic_energy_and_motion": "O 57%, Si 43%; stretches Si–O antisymmetrically"}, {"frequency_cm-1": 871, "symmetry": "B1", "allowed_in": "neither Raman nor infrared", "gruneisen_parameter": null, "slope_cm-1_per_GPa": null, "kinetic_energy_and_motion": "O 55%, Si 45%; stretches Si–O antisymmetrically"}], "bulk_modulus_GPa": 39, "percent_change_of_axes_for_1_percent_of_volume": {"a": 0.34, "c": 0.31}}, "ground_state": {"method": "r²SCAN", "program": "dft", "energy_above_hull_meV_per_atom": 45, "magnetic_order": "none"}, "notes_on_the_results": {"notes": ["An imaginary frequency means that in r²SCAN the crystal would distort along that vibration. Moving the atoms along the vibration at 90i cm⁻¹ would lower the space group to P31c.", "No shift counts as a value, since the structure is unstable as calculated.", "Its harmonic spectrum, by frozen waves, has a mode of 90i cm⁻¹ at Γ, so the crystal may distort at 0 K, and all of this is for the undistorted structure."]}, "run_times": {"this_property": ["r²SCAN relaxation in a fixed cell, 5 runs (30 atoms, 100 k-points): from 36 s (3 steps) to 72 s (6 steps) on 16 vCPUs (AMD EPYC), summing to 4.0 min.", "r²SCAN DFPT Γ-point phonons with their ground state, 3 runs (30 atoms, 48 k-points): 2.8 to 3.2 min each on 16 vCPUs (AMD EPYC), summing to 8.8 min.", "Together these used 3.4 vCPU-hours."]}}